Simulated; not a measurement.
{"formula": "Hf10CuSb5", "space_group": "I422", "property": "Mössbauer parameters", "of": {"nucleus": "121Sb"}, "method": {"name": "r²SCAN", "program": "dft", "known_error": "In our tests its isomer shifts missed 16 measured ones by 0.5 mm/s on average, and its quadrupole couplings missed 83 measured ones of various elements, three of them Sb's, by 10% in the median."}, "notes": ["The parameters are for atoms at rest. Velocities are for the γ ray of 37.13 keV. The coupling is eQVzz, for the ground level's tabulated quadrupole moment Q of −543 mb (Stone, IAEA, INDC(NDS)-0833, 2021). A site's number counts its element's sites in the structure's order.", "The isomer shift is against InSb, from the density at the nucleus by a straight line that is fitted to the measured shifts of 16 sites. In our tests that line put InSb itself at +0.47 mm/s, and not at zero. How well it ranks similar crystals hasn't been tested.", "Spin–orbit coupling is left out, which can move the gradients at and beside Hf and Sb. In our tests it moved some heavy elements' by next to nothing, and Bi's in Bi₂Se₃ by over half."], "values": {"sites": {"Sb1": {"isomer_shift_mm_per_s": 2.65, "quadrupole_coupling_mm_per_s": -2.23, "Vzz_1e21_V_per_m2": 5.08, "asymmetry": 0, "Vzz_axis": "along c (towards a neighbouring Cu)"}, "Sb2": {"isomer_shift_mm_per_s": 2.5, "quadrupole_coupling_mm_per_s": -6.07, "Vzz_1e21_V_per_m2": 13.8, "asymmetry": 0.7, "Vzz_axis": "at 62° to its shortest bond (to Hf)"}}, "mean_isomer_shift_mm_per_s": 2.53}, "structure": {"cell": {"a": 10.97, "c": 5.535}, "sites": [["Hf", "4c", 0, 0.5, 0], ["Hf", "16k", 0.0756, 0.2176, 0.2426], ["Cu", "2a", 0, 0, 0], ["Sb", "2b", 0, 0, 0.5], ["Sb", "8j", 0.1643, 0.6643, 0.25]], "relaxed_in": "r²SCAN", "starting_structure": "a guess, made by putting other elements into another crystal's structure, and relaxing or resizing it with learned potentials"}, "ground_state": {"method": "r²SCAN", "program": "dft", "energy_above_hull_meV_per_atom": 0, "magnetic_order": "none"}, "notes_on_the_results": {"notes": ["By Löwdin's projections, Sb1's valence shell holds 1.39 s and 3.69 p electrons, of which the p orbital along the axis of Vzz holds 1.24 electrons, and the two across it 1.23 each on average; Sb2's valence shell holds 1.41 s and 3.64 p electrons, of which the p orbital along the axis of Vzz holds 1.17 electrons, and the two across it 1.24 each on average. These counts move charge from anions to cations, so they compare only between sites with like neighbours, and to about 0.03 electron. In our tests an imbalance of under 0.2 electron followed the gradient poorly. In a few test crystals an s electron was worth about −19 mm/s of shift, and a p electron +1."]}, "run_times": {"this_property": ["r²SCAN single point with electric field gradients, 2 runs (16 atoms): 47 s (320 k-points) and 79 s (648 k-points) on 16 vCPUs (Intel Xeon).", "r²SCAN single point (16 atoms, 320 k-points): 76 s on 16 vCPUs (Intel Xeon).", "Together these used 54 vCPU-minutes."]}}